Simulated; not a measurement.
{"formula": "Cu3SeS", "space_group": "Ama2", "property": "plasma frequency and Fermi velocity", "method": {"name": "r²SCAN", "program": "The DFT code and BoltzTraP2 26.3.1", "known_error": "In our tests on 28 metals, its plasma frequencies missed the measured ones by 13% in the median and were mostly too high, most of all in the magnets Fe and FeSn, at 1.7 and 2.6 times the measured."}, "notes": ["BoltzTraP2 interpolated the bands from 460 irreducible k-points. The sums over the Fermi surface are at 300 K, without spin–orbit coupling. The plasma frequency is Drude's, unscreened. All electrons are taken to have one mean free path λ, which isn't calculated. Correlations that make electrons heavier are left out."], "structure": {"cell": {"a": 3.93, "b": 18.682, "c": 5.589}, "sites": [["Cu", "4b", 0.25, 0.0373, 0], ["Cu", "4b", 0.25, 0.3073, 0.2655], ["Cu", "4b", 0.25, 0.3501, 0.8391], ["Se", "4b", 0.25, 0.2017, 0.5063], ["S", "4b", 0.25, 0.4089, 0.4998]], "relaxed_in": "r²SCAN", "starting_structure": "a calculated one from the Alexandria database"}, "values": {"plasma_frequency_eV": 2.3, "rms_fermi_velocity_1e5_m_per_s": 2.8, "resistivity_times_mean_free_path_1e-16_ohm_m2": 27.9, "lowest_plasma_frequency_eV": 1.12, "highest_plasma_frequency_eV": 3.59, "resistivity_times_mean_free_path_along_best_axis_1e-16_ohm_m2": 11.9, "resistivity_times_mean_free_path_along_worst_axis_1e-16_ohm_m2": 94.4}, "ground_state": {"method": "r²SCAN", "program": "dft", "energy_above_hull_meV_per_atom": 86, "magnetic_order": "none"}, "notes_on_the_results": {"notes": ["The plasma frequency is 3.59 eV along a, 1.31 along b and 1.12 along c, with a root mean square of 2.30. On their own k-mesh, these sums have 0.53 states per eV and atom at the Fermi level.", "The resistivity times λ is 11.9 × 10⁻¹⁶ Ω m² along a, 77.5 along b and 94.4 along c, with a harmonic mean of 27.9."]}, "run_times": {"this_property": ["r²SCAN single point with band energies, 5 runs (10 atoms, 240 k-points): from 12 s (bands at 70 k-points) to 41 s (bands at 460 k-points) on 16 vCPUs, summing to 2.6 min.", "BoltzTraP2, band interpolation and Boltzmann transport, 3 runs (10 atoms, 6 bands): from 3 s (70 irreducible k-points) to 3 s (460 irreducible k-points) on 4 vCPUs (AMD EPYC), summing to 9 s.", "Together these used 42 vCPU-minutes."]}}